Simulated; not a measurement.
{"formula": "La2AgAuSn2", "space_group": "P3m1", "property": "relaxed structure and formation energy", "method": {"name": "r²SCAN", "program": "dft", "known_error": "On alloys and other crystals with few anions or none in our tests, it missed measured formation enthalpies by 0.05 eV per atom and volumes by 1.5% on average. Its competing phases and elements may have used any of our builds. Put on one zero, their energies agreed within 0.13 meV per atom in nine of ten, but about one magnetic run in fifty ended in another state."}, "notes": ["A learned potential took the relaxation's first steps, and DFT finished it. No distortion of lower symmetry was looked for, except any that an order of spins or orbitals brings, so the crystal may be unstable against one.", "The values with spin–orbit coupling rest on a further run, with no atom moved. All the others leave it out.", "The hull is built from a list of measured and predicted phases of these elements, in the same method. Most of those were relaxed by a learned potential and then loosely by DFT, which in a few left the potential's cell as it was.", "In our tests the cohesive energies of 22 transition metals missed by 0.4 eV per atom on average, and a compound carries its elements' errors in proportion.", "The states at the Fermi level are averaged over about 0.1 eV.", "A label such as La1 counts that element's sites, in the structure's order.", "The formation energy is relative to double hcp La, fcc Ag, fcc Au and grey Sn.", "Our list of phases has no other structure of this formula, so none was compared.", "r²SCAN puts grey tin, the reference for Sn, about 0.1 eV per atom too far below white tin, the metal (against the real difference in Mehl et al., arXiv:2010.07168). So a metal's formation energy can be about 0.1 eV too high for each Sn atom, as our fit to measured intermetallics also finds, with a wide scatter. That changes its energy above the hull only where elemental Sn is a competing phase."], "values": {"formation_energy_eV_per_atom": -0.837, "energy_above_hull_meV_per_atom": 1, "cohesive_energy_eV_per_atom": 4.28, "band_gap_eV": 0.0, "states_at_fermi_level_per_eV_per_atom": 0.08, "unenhanced_sommerfeld_coefficient_mJ_per_K2_per_mol_of_atoms": 0.19, "density_g_per_cm3": 8.55, "volume_Å3_per_atom": 26.56, "magnetic_order": "none", "formation_energy_with_spin_orbit_eV_per_atom": -0.846, "band_gap_with_spin_orbit_eV": 0.0, "states_at_fermi_level_with_spin_orbit_per_eV_per_atom": 0.09, "dimensions_of_bonding": 3, "is_polar": true, "nearest_neighbours_Å": {"Ag–Sn": 2.82, "Au–Sn": 2.83, "La–Au": 3.21, "La–Ag": 3.24}, "neighbours": {"La1": "3 Au at 3.21 Å, 6 Sn (3 at 3.30 and 3 at 3.55 Å), 3 Ag at 3.63 Å and 2 La at 3.98 and 4.04 Å", "La2": "3 Ag at 3.24 Å, 6 Sn (3 at 3.28 and 3 at 3.56 Å), 3 Au at 3.63 Å and 2 La at 3.98 and 4.04 Å", "Ag": "4 Sn (3 at 2.82 and 1 at 3.44 Å) and 6 La (3 at 3.24 and 3 at 3.63 Å)", "Au": "4 Sn (3 at 2.83 and 1 at 3.42 Å) and 6 La (3 at 3.21 and 3 at 3.63 Å)", "Sn1": "3 Au at 2.83 Å, 6 La (3 at 3.28 and 3 at 3.55 Å) and 1 Ag at 3.44 Å", "Sn2": "3 Ag at 2.82 Å, 6 La (3 at 3.30 and 3 at 3.56 Å) and 1 Au at 3.42 Å"}, "lowest_mixture_of_other_formulas": [{"formula": "LaAgSn", "space_group": "P6_3mc", "share_of_atoms": 0.5, "formation_energy_eV_per_atom": -0.722, "structure_is_by_analogy": true}, {"formula": "LaAuSn", "space_group": "P6_3mc", "share_of_atoms": 0.5, "formation_energy_eV_per_atom": -0.956, "structure_is_from": "the Materials Project"}], "energy_above_that_mixture_meV_per_atom": 1}, "structure": {"cell": {"a": 4.791, "c": 8.016}, "sites": [["La", "1a", 0, 0, 0], ["La", "1a", 0, 0, 0.4965], ["Ag", "1b", "1/3", "2/3", 0.7061], ["Au", "1c", "2/3", "1/3", 0.2026], ["Sn", "1b", "1/3", "2/3", 0.2776], ["Sn", "1c", "2/3", "1/3", 0.7755]], "relaxed_in": "r²SCAN", "before_relaxation": {"source": "a calculated one from the Open Quantum Materials Database", "space_group": "P3m1", "cell": {"a": 4.834, "c": 7.847}, "sites": [["La", "1a", 0, 0, 0], ["La", "1a", 0, 0, 0.4961], ["Ag", "1b", "1/3", "2/3", 0.6978], ["Au", "1c", "2/3", "1/3", 0.1938], ["Sn", "1b", "1/3", "2/3", 0.2793], ["Sn", "1c", "2/3", "1/3", 0.7767]]}}, "notes_on_the_results": {"notes": ["No lower state came from starting with parallel spins.", "It has no gap, as the valence and conduction bands overlap, by at least 0.25 eV.", "With spin–orbit coupling it has no gap, as the valence and conduction bands overlap by at least 0.20 eV. Without it there is none, as they overlap by at least 0.25 eV. The two overlaps come from different k-points, so a change in them needn't all be the coupling's."]}, "run_times": {"relaxation_and_ground_state": ["The learned potential PET-MAD, first guess at the structure, which DFT may not use (6 atoms): 11 s on 4 vCPUs (AMD EPYC).", "r²SCAN single point, 5 runs (6 atoms): from 9 s (243 k-points, light settings) to 25 s (648 k-points) on 4 vCPUs (AMD EPYC), summing to 84 s.", "r²SCAN relaxation (6 atoms, 288 k-points, 6 steps): 34 s on 4 vCPUs (AMD EPYC).", "r²SCAN single point with band energies, 2 runs (6 atoms, 320 k-points): 19 s (bands at 19 k-points) and 33 s (bands at 161 k-points) on 4 vCPUs (AMD EPYC).", "r²SCAN single point with band energies (6 atoms, 320 k-points, bands at 585 k-points): 16 s on 16 vCPUs (AMD EPYC).", "r²SCAN single point with density of states (6 atoms, 144 k-points, 1,152-point k-mesh for the density of states): 21 s on 4 vCPUs (AMD EPYC).", "r²SCAN+SOC single point with density of states (6 atoms, 144 k-points, 1,152-point k-mesh for the density of states): 20 s on 16 vCPUs (AMD EPYC).", "r²SCAN+SOC single point with band energies (6 atoms, 144 k-points, bands at 11 k-points): 31 s on 4 vCPUs (AMD EPYC).", "Together these used 25 vCPU-minutes."]}}